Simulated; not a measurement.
{"formula": "PbGe4Se5", "space_group": "C2/m", "property": "electric field gradients and quadrupole couplings", "method": {"name": "r²SCAN", "program": "dft", "known_error": "In our tests on 74 crystals, 83 quadrupole couplings of various elements lay typically 10% from the measured ones, and within 25% four times in five, though small ones can be far off."}, "notes": ["The gradients are for atoms at rest. Vzz is the tensor's principal value of largest size. A coupling is the size of eQVzz/h, for the isotope's tabulated quadrupole moment Q (Stone, IAEA, INDC(NDS)-0833, 2021). A site's number counts its element's sites in the structure's order.", "Spin–orbit coupling is left out, which can move the gradients at and beside Pb. In our tests it moved some heavy elements' by next to nothing, and Bi's in Bi₂Se₃ by over half.", "We haven't compared a gradient at Pb with measurement, so the known error doesn't cover it.", "The remaining notes are on the crystal's structure and ground state.", "Without spin–orbit coupling, the gap in r²SCAN of a compound of Pb, Bi or Po can be far wider than the real one, as it is in PbTe and Bi₂Te₃.", "With spin–orbit coupling a gap in r²SCAN is usually too narrow, so it needn't be nearer the real one than the gap without."], "caution": "Some of these results are doubtful; see the notes after them.", "structure": {"cell": {"a": 13.509, "b": 4.048, "c": 10.002, "beta": 119.61}, "sites": [["Pb", "2a", 0, 0, 0], ["Ge", "4i", 0.1945, 0, 0.7932], ["Ge", "4i", 0.3948, 0, 0.5907], ["Se", "2c", 0, 0, 0.5], ["Se", "4i", 0.2051, 0, 0.3157], ["Se", "4i", 0.3888, 0, 0.1072]], "relaxed_in": "r²SCAN", "starting_structure": "a calculated one from the Alexandria database"}, "values": {"sites": {"Pb": {"Vzz_1e21_V_per_m2": -1.2, "asymmetry": 0.89}, "Ge1": {"Vzz_1e21_V_per_m2": 0.92, "asymmetry": 0.07, "Vzz_axis": "towards a neighbouring Se", "isotope": "73Ge", "quadrupole_coupling_size_MHz": 4.37, "highest_NQR_line_MHz": 0.728}, "Ge2": {"Vzz_1e21_V_per_m2": -1.18, "asymmetry": 0.06, "Vzz_axis": "towards a neighbouring Se", "isotope": "73Ge", "quadrupole_coupling_size_MHz": 5.6, "highest_NQR_line_MHz": 0.933}, "Se1": {"Vzz_1e21_V_per_m2": 3.35, "asymmetry": 0.02}, "Se2": {"Vzz_1e21_V_per_m2": 1.67, "asymmetry": 0.16}, "Se3": {"Vzz_1e21_V_per_m2": -3.99, "asymmetry": 0.35}}}, "ground_state": {"method": "r²SCAN", "program": "dft", "energy_above_hull_meV_per_atom": 105, "magnetic_order": "none"}, "notes_on_the_results": {"notes": ["By Löwdin's projections, Ge1's p orbital along the axis of Vzz holds 0.63 electrons, and the two across it 0.63 each on average; Ge2's p orbital along the axis of Vzz holds 0.64 electrons, and the two across it 0.63 each on average. These counts move charge from anions to cations, so they compare only between sites with like neighbours, and to about 0.03 electron. In our tests an imbalance of under 0.2 electron followed the gradient poorly.", "Where the asymmetry is near 1, Vzz's sign and axis say little."]}, "run_times": {"this_property": ["r²SCAN single point with electric field gradients (10 atoms, 180 k-points): 31 s on 4 vCPUs (Intel Xeon).", "r²SCAN single point (10 atoms, 180 k-points): 49 s on 4 vCPUs (Intel Xeon).", "Together these used 5.3 vCPU-minutes."]}}